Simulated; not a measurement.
{"formula": "NaScTe2", "space_group": "R-3m", "property": "spin–orbit splittings at the band edges", "method": {"name": "r²SCAN with spin–orbit coupling", "program": "dft", "known_error": "In our tests on 11 semiconductors with no atom heavier than tellurium, r²SCAN's split-off energies were typically 5% under the measured ones (in Carrier and Wei, arXiv:cond-mat/0403409), while its gaps are usually too narrow, and its spin splittings have had only one test against measurement (Sakano et al., arXiv:1205.3005)."}, "notes": ["The bands, and so the gap, were made self-consistent with spin–orbit coupling, with no atom moved.", "The crystal has an inversion, which with time reversal keeps every level twofold, so no band's spins are split.", "Coordinates of k are in the reciprocal axes of the conventional cell.", "The remaining notes are on the crystal's structure and ground state.", "Without spin–orbit coupling, a narrow gap in r²SCAN+rVV10 of a compound of Sb, Te, Hg or Tl can be too wide as well as too narrow.", "With spin–orbit coupling a gap in r²SCAN+rVV10 is usually too narrow, so it needn't be nearer the real one than the gap without."], "caution": "Some of these results are doubtful; see the notes after them.", "structure": {"cell": {"a": 4.213, "c": 22.2}, "sites": [["Na", "3a", 0, 0, 0], ["Sc", "3b", 0, 0, 0.5], ["Te", "6c", 0, 0, 0.241]], "relaxed_in": "r²SCAN+rVV10", "starting_structure": "a calculated one, made by putting other elements into a structure from the Materials Project or the Crystallography Open Database and relaxing it with the learned potential PET-OMat"}, "values": {"r²SCAN_gap_without_the_coupling_eV": 0.97, "r²SCAN_gap_with_the_coupling_eV": 0.67, "valence_top_at": "Γ", "conduction_bottom_at": "zone-boundary point k = (0, 0.5, 1)", "valence_spin_splitting_meV": 0, "valence_spin_splitting_coefficient_α_eV_Å": 0, "conduction_spin_splitting_meV": 0, "conduction_spin_splitting_coefficient_α_eV_Å": 0}, "measured": ["Measured: band gap 1.2 eV (powder, optical absorption)."], "ground_state": {"method": "r²SCAN+rVV10", "program": "dft", "energy_above_hull_meV_per_atom": 0, "magnetic_order": "none"}, "notes_on_the_results": {"notes": ["Without the coupling, the valence edge at Γ has three levels within 468 meV. With it, the second pair of levels there lies 273 meV lower than the first, and the third 1.14 eV lower. The closest fit to one threefold level has a split-off energy of 916 meV. That doesn't count as a value, since levels so far apart may be unrelated, and fit by chance.", "Without the coupling, the conduction edge isn't a threefold level that lies clear of the other bands, so it gets no split-off energy."]}, "run_times": {"this_property": ["r²SCAN single point, 2 runs (4 atoms): 6 s (100 k-points) and 11 s (392 k-points) on 4 vCPUs (Intel Xeon).", "r²SCAN single point with band energies, 2 runs (4 atoms, 242 k-points): 8 s (bands at 32 k-points) and 18 s (bands at 150 k-points) on 4 vCPUs (Intel Xeon).", "r²SCAN+SOC single point with band energies (4 atoms, 196 k-points, with a search for the band edges over many further k-points): 11 s on 16 vCPUs (Intel Xeon).", "Together these used 5.8 vCPU-minutes."]}}